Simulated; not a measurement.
{"formula": "La5Sn3C", "space_group": "P6_3/mcm", "property": "magnetic ordering temperature, exchange couplings and magnons", "method": {"name": "r²SCAN linear response, with a classical Monte Carlo", "program": "The DFT code and UppASD 6.0.2"}, "notes": ["The spins are turned slightly, with all the electrons free to relax, and the energy is mapped on E = −Σ J e·e over pairs of unit vectors, so a positive J favours parallel spins.", "The Curie–Weiss temperature is much rougher than an ordering temperature, and can have the wrong sign where couplings compete.", "A coupling's neighbours are the number of such pairs that an atom of its first site has, on average.", "An element's sites are numbered as they come in the structure.", "The values leave out spin–orbit coupling."], "caution": "Some of these results are doubtful; see the notes after them.", "structure": {"cell": {"a": 9.503, "c": 7.036}, "sites": [["La", "4d", "1/3", "2/3", 0], ["La", "6g", 0.2126, 0, 0.25], ["Sn", "6g", 0.5858, 0, 0.25], ["C", "2b", 0, 0, 0]], "relaxed_in": "r²SCAN", "starting_structure": "a calculated one from the Materials Project"}, "values": {"curie_temperature_K": 24, "mean_field_temperature_K": 34, "curie_weiss_temperature_K": 31, "model_keeps_the_order": true, "magnon_bandwidth_meV": 164, "mean_spins_with_what_they_induce_μB": {"La1": 0.22, "Sn": 0.13, "C": 0.07}, "chief_couplings": [{"pair": "La1–Sn", "distance_Å": 3.36, "neighbours": 6, "J_meV": -0.02}, {"pair": "La1–Sn", "distance_Å": 6.0, "neighbours": 6, "J_meV": 0.35}, {"pair": "La1–La1", "distance_Å": 3.52, "neighbours": 2, "J_meV": 2.4}, {"pair": "La1–La1", "distance_Å": 6.52, "neighbours": 6, "J_meV": 0.17}, {"pair": "La1–La1", "distance_Å": 7.04, "neighbours": 2, "J_meV": 0.32}, {"pair": "C–C", "distance_Å": 3.52, "neighbours": 2, "J_meV": 0.04}, {"pair": "Sn–Sn", "distance_Å": 3.88, "neighbours": 2, "J_meV": 0.83}, {"pair": "Sn–C", "distance_Å": 4.31, "neighbours": 2, "J_meV": 0.17}, {"pair": "La1–C", "distance_Å": 5.49, "neighbours": 3, "J_meV": 0.17}]}, "ground_state": {"method": "r²SCAN", "program": "dft", "energy_above_hull_meV_per_atom": 47, "magnetic_order": "ferromagnetic"}, "notes_on_the_results": {"notes": ["No d or f shell in it has a moment of over 0.25 μB, so the model takes the atoms with the largest moments for its spins. Such moments needn't act as rigid spins, so its temperatures may be far off.", "In this calculation it is a metal.", "All of one atom's couplings add up to: La1 +11.0, Sn +4.53, C +5.79 meV. The model fades them out between 12 and 24 Å, and each sum is of the faded ones, though the chief couplings are given whole. Couplings that aren't listed change these sums markedly.", "In the model this order is stable against every small turn, so no spiral, canting or other order lies lower.", "Moments this small change their size as they turn, which the model leaves out, so the temperatures may be wrong by a factor of two or more.", "The magnons are from linear spin-wave theory without anisotropy, and the stiffness D of ħω = Dq² is 252 meV Å², the geometric mean of three principal values that run from 120 to 1200. That is an exchange stiffness A of 0.34 pJ/m. But the long waves depend too much on distant couplings for that to be given as a value. The higher magnons would be broadened by the electrons' spin flips. The model holds these small moments at a fixed size, so its magnons may be far off.", "The response is on a k-mesh of 189 points, with a smearing of 0.1 eV.", "A metal's distant couplings converge slowly. In our test on 142 metals of up to 16 atoms, by the force theorem, a k-mesh 1.5 times as fine, with the couplings faded out by 36 Å, changed the mean-field temperature by a median 1%. It changed those stiffnesses and magnon speeds that we would give as values by a median 3%, and one in ten by over 14%, and it reversed the order's stability against small turns in 9 of the metals.", "The remaining notes are on the crystal's structure and ground state.", "DFT often gives a metal weak moments that the real one lacks, so this one's may not be real."]}, "run_times": {"this_property": ["r²SCAN single point (18 atoms, 36 k-points, spin-polarised, light settings): 34 s on 4 vCPUs (AMD EPYC).", "r²SCAN single point with exchange couplings (18 atoms, 189 k-points, spin-polarised): 13 min on 60 vCPUs (Intel Xeon).", "UppASD, classical Heisenberg Monte Carlo temperature scan with the model's ground state and spin waves (12 spins and 7,548 couplings per cell, supercells of some thousands of spins): 6.3 min on 2 vCPUs (AMD EPYC).", "Together these used 13 vCPU-hours."]}}